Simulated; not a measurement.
{"formula": "NiPdAlF6", "space_group": "C2/c", "property": "magnetic ordering temperature, exchange couplings and magnons", "method": {"name": "r²SCAN+U (U = 2.4 eV on Ni) fit to collinear orders' energies, with a classical Monte Carlo", "program": "The DFT code and UppASD 6.0.2", "known_error": "On oxides and fluorides with a U it was mostly too low, and came within a quarter of the measured ordering temperature for 7 of 9 in our first test but only 1 of 11 in a second, where it gave 0.1 to 2 times the measured one, and it was far too high for a ferromagnetic iodide."}, "notes": ["These values belong to the calculated collinear order, which may well not be the real one, and another order would have others.", "The couplings are from the energies of collinear orders, with the relaxed crystal held. 23 runs were made, in cells of up to 72 atoms. The k-meshes have 12 to 24 points.", "The model leaves out anisotropy, which can hold a collinear order against a small gain.", "The Curie–Weiss temperature is much rougher than an ordering temperature, and can have the wrong sign where couplings compete.", "A coupling's neighbours are the number of such pairs that an atom of its first site has, on average.", "With a U the couplings and magnons may still be too strong. Classical spins order too low, which can hide that in the temperature.", "The remaining notes are on the crystal's structure and ground state.", "r²SCAN+U can choose the wrong magnetic order, or give one to a crystal that really has none."], "caution": "Some of these results are doubtful; see the notes after them.", "structure": {"cell": {"a": 5.111, "b": 8.846, "c": 10.291, "beta": 95.31}, "sites": [["Ni", "4e", 0, 0.3721, 0.25], ["Pd", "4a", 0, 0, 0], ["Al", "4e", 0, 0.7072, 0.25], ["F", "8f", 0.1493, 0.4464, 0.8495], ["F", "8f", 0.18, 0.1496, 0.8514], ["F", "8f", 0.2273, 0.2197, 0.3465]], "relaxed_in": "r²SCAN+U (U = 2.4 eV on Ni)", "starting_structure": "a calculated one from the Alexandria database"}, "values": {"neel_temperature_K": null, "mean_field_temperature_K": null, "curie_weiss_temperature_K": -20, "model_keeps_the_order": false, "magnon_bandwidth_meV": null, "mean_spins_with_what_they_induce_μB": {"Ni": 2.0, "Pd": 1.0}, "chief_couplings": [{"pair": "Ni–Pd", "distance_Å": 3.64, "neighbours": 2, "spins": "opposed", "J_meV": -0.28}, {"pair": "Ni–Pd", "distance_Å": 3.96, "neighbours": 2, "spins": "opposed", "J_meV": -2.97}, {"pair": "Ni–Pd", "distance_Å": 4.18, "neighbours": 2, "spins": "parallel", "J_meV": 0.22}, {"pair": "Ni–Pd", "distance_Å": 6.12, "neighbours": 2, "spins": "parallel", "J_meV": -0.03}, {"pair": "Ni–Pd", "distance_Å": 6.41, "neighbours": 2, "spins": "parallel", "J_meV": -0.03}, {"pair": "Pd–Pd", "distance_Å": 5.11, "neighbours": 2, "spins": "opposed", "J_meV": -0.03}, {"pair": "Pd–Pd", "distance_Å": 6.91, "neighbours": 2, "spins": "parallel", "J_meV": -0.35}, {"pair": "Pd–Pd", "distance_Å": 7.08, "neighbours": 4, "spins": "opposed", "J_meV": 0.08}, {"pair": "Ni–Ni", "distance_Å": 5.11, "neighbours": 4, "spins": "opposed", "J_meV": -0.03}, {"pair": "Ni–Ni", "distance_Å": 5.11, "neighbours": 2, "spins": "parallel", "J_meV": -0.02}, {"pair": "Ni–Ni", "distance_Å": 6.33, "neighbours": 2, "spins": "opposed", "J_meV": -0.01}]}, "ground_state": {"method": "r²SCAN+U", "program": "dft", "energy_above_hull_meV_per_atom": 158, "magnetic_order": "antiferromagnetic", "kind_of_order_is_decided_in_this_method": false}, "notes_on_the_results": {"notes": ["They are fitted to E = −Σ J e·e over pairs of unit vectors, so a positive J favours parallel spins. There are 16 couplings, out to 7.1 Å, which take in those of longer bonds. Of the couplings, 5 are too small to tell from none, and taken as none. The fit has no separate term for one bond within that reach, at 6.78 Å, so its coupling is either missing or taken in by others. The fit misses the energies by 0.01 meV per spin, where those energies span 6.8 meV per spin.", "All of one atom's couplings add up to: Ni +6.89, Pd +5.84 meV. In such a sum each counts as positive where it favours this order. In the model, parallel spins lie 6.4 meV per spin above this order, with the structure held.", "Cooled in UppASD, the model ends in a spiral or canted state, 0.24 meV per spin below this order. That gain is 6.9% of the cooled state's energy. In that state the Ni–Pd pairs at 3.64 Å that are opposed in this order have a mean cosine of −0.20, and the Pd–Pd pairs at 6.91 Å that are parallel in this order have a mean cosine of −0.92.", "In a classical Monte Carlo (UppASD) the cooled state orders at 11 K, against 26 K in mean field. Since that state isn't the collinear order that was calculated, neither of its temperatures is given as a value.", "With the same couplings, quantum spins that all had one S would have mean-field and Curie–Weiss temperatures (S + 1)/S times as large as these classical ones. But the model's moments differ in size, and if the real spins do too, no such factor holds.", "The remaining notes are on the crystal's structure and ground state.", "The crystal's relaxation began in space group P-31c with 18 atoms in the primitive cell, and didn't keep that symmetry.", "The magnetic order is undecided, since the lowest states are too close to rank with confidence.", "The crystal has moments on Pd, which has no U, and in our tests on such compounds the gap in r²SCAN+U was typically a third of HSE06's."]}, "run_times": {"this_property": ["r²SCAN+U single point, 23 runs (spin-polarised): from 10 s (36 atoms, 24 k-points) to 68 s (72 atoms, 18 k-points) on 16 vCPUs, summing to 8.8 min.", "UppASD, classical Heisenberg Monte Carlo temperature scan with the model's ground state (8 spins and 72 couplings per cell, supercells of some thousands of spins): 42 s on 16 vCPUs (Intel Xeon).", "Together these used 2.5 vCPU-hours."]}}